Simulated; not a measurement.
{"formula": "La2Rh3IrGe4", "space_group": "P-4m2", "property": "Bader charges", "method": {"name": "r²SCAN, with Bader's analysis of the density", "program": "our DFT code", "known_error": "In our tests on over 100 crystals, our DFT code's and VASP's mean charges of an element differed by 0.01 e in the median, and by about 0.3 e at most, in perchlorates, where our DFT code's match a calculation with all the electrons."}, "notes": ["Sites are numbered by element in the order of the structure's list, and are given only where an element's atoms differ by 0.05 e or more.", "A Bader charge is not an oxidation state: in a salt it's usually smaller, and in an alloy it also counts how the atoms share the space.", "Our own script averages the atoms' charges, and gives any maximum of the density on a bond between two like atoms of a non-metal or metalloid to those atoms.", "Electrons between the atoms, as in an electride, count as an atom's unless the density has a maximum there.", "The values leave out spin–orbit coupling."], "structure": {"cell": {"a": 4.191, "c": 10.647}, "sites": [["La", "2g", 0, 0.5, 0.2512], ["Rh", "1a", 0, 0, 0], ["Rh", "1b", 0.5, 0.5, 0], ["Rh", "1c", 0.5, 0.5, 0.5], ["Ir", "1d", 0, 0, 0.5], ["Ge", "2g", 0, 0.5, 0.6226], ["Ge", "2g", 0, 0.5, 0.879]], "relaxed_in": "r²SCAN", "starting_structure": "a calculated one from the Materials Project"}, "values": {"mean_charges_e": {"La": 1.58, "Rh": -0.61, "Ir": -0.97, "Ge": -0.09}, "charges_of_unlike_sites_e": {"Rh1": -0.64, "Rh2": -0.63, "Rh3": -0.56, "Ge1": -0.04, "Ge2": -0.14}, "mean_basin_volumes_Å3": {"La": 21.1, "Rh": 18.6, "Ir": 21.2, "Ge": 16.9}}, "ground_state": {"method": "r²SCAN", "program": "our DFT code", "energy_above_hull_meV_per_atom": 0, "magnetic_order": "none"}, "run_times": {"this_property": ["Our DFT code, r²SCAN single point with Bader charges (10 atoms, 486 k-points): 56 s on 4 vCPUs (AMD EPYC)."]}}